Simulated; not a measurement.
{"series": "surface segregation, as the dopant changes (its sublattice: cation sites; crystal: GaP; face: (001)-2×2; cover: H)", "what_changes": "the dopant", "about": "These values are gathered from the members' own records, and the series may have further members that aren't given here. A pair of members is compared in the methods that have both. The methods disagree on it if two put it in opposite orders, each by more than any stated margin, and it's otherwise too close to tell if one is within that margin. Signs are counted likewise. A percentage is null where the mean size is within the margin. Agreement between methods doesn't show that they're right.", "quantities": [{"quantity": "the segregation energy from a deep layer to the lowest site in the outermost layer of the atoms that it replaces, with any cover left in place, in eV", "methods_and_checks": ["Plane-wave PAW DFT on slabs in the DFT code, with no zero-point terms. The structures were relaxed with r²SCAN+rVV10, and any other method is a single point on those. This sort of step missed our check against measurements. Against 6 measured segregation enthalpies on Si(001) and Ge(001), r²SCAN+rVV10 was off by 0.29 eV on average (53% of their mean size), and too low in 4. On the same structures the error was 0.30 eV (53%) in HSE06-D3(BJ), 0.26 eV (47%) in rev-vdW-DF2, 0.28 eV (51%) in RPBE. Of 9 differences over 0.3 eV between those cases, r²SCAN+rVV10 had the right sign in 8, and was off by 0.39 eV (72%) on average. The references are all one laboratory's, from growth that may not have reached equilibrium, and no compound was checked. RPBE has no dispersion term, so can put a state that dispersion binds, as it does a large adsorbed molecule, far too high. The methods' agreement is therefore also counted without it. "], "members": [{"member": "Al", "r²SCAN+rVV10": 0.03, "HSE06-D3(BJ)": 0.03, "rev-vdW-DF2": 0.05, "RPBE": 0.05, "ωB97M-V": 0.03}, {"member": "B", "r²SCAN+rVV10": -0.12, "HSE06-D3(BJ)": -0.13, "rev-vdW-DF2": -0.13, "RPBE": -0.18, "ωB97M-V": -0.09}, {"member": "Be", "note": "Its own record lists a doubt.", "r²SCAN+rVV10": 0.09, "HSE06-D3(BJ)": -0.17, "rev-vdW-DF2": 0.29, "RPBE": 0.28}, {"member": "Cd", "note": "Its own record lists a doubt. On a finer k-mesh, r²SCAN+rVV10 gives -0.46 eV.", "r²SCAN+rVV10": -0.51, "HSE06-D3(BJ)": -0.58, "rev-vdW-DF2": -0.49, "RPBE": -0.54}, {"member": "Ge", "r²SCAN+rVV10": -0.46, "HSE06-D3(BJ)": -0.48, "rev-vdW-DF2": -0.39, "RPBE": -0.42}, {"member": "Mg", "note": "Its own record lists a doubt.", "r²SCAN+rVV10": -0.5, "HSE06-D3(BJ)": -0.55, "rev-vdW-DF2": -0.46, "RPBE": -0.47}, {"member": "Si", "note": "The program warned of one of its states in HSE06-D3(BJ).", "r²SCAN+rVV10": -0.31, "HSE06-D3(BJ)": -0.26, "rev-vdW-DF2": -0.35, "RPBE": -0.54}, {"member": "Zn", "note": "Its own record lists a doubt.", "r²SCAN+rVV10": -0.16, "HSE06-D3(BJ)": -0.25, "rev-vdW-DF2": -0.17, "RPBE": -0.22}], "agreement": {"margin": 0.03, "all methods but RPBE": {"on_each_member's_sign": {"agree": 6, "disagree": 1, "too_close_to_tell": 1}, "on_each_pair's_order": {"agree": 24, "disagree": 2, "too_close_to_tell": 2}}, "all methods": {"on_each_member's_sign": {"agree": 6, "disagree": 1, "too_close_to_tell": 1}, "on_each_pair's_order": {"agree": 21, "disagree": 4, "too_close_to_tell": 3}}, "HSE06-D3(BJ) against r²SCAN+rVV10": {"on_each_member's_sign": {"agree": 6, "disagree": 1, "too_close_to_tell": 1}, "on_each_pair's_order": {"agree": 24, "disagree": 2, "too_close_to_tell": 2}, "mean_difference": -0.0562, "mean_absolute_difference_as_percent_of_the_mean_size": 25.2, "mean_absolute_difference_in_changes_between_members_as_percent_of_their_mean_size": 35.3}, "rev-vdW-DF2 against r²SCAN+rVV10": {"on_each_member's_sign": {"agree": 7, "disagree": 0, "too_close_to_tell": 1}, "on_each_pair's_order": {"agree": 27, "disagree": 0, "too_close_to_tell": 1}, "mean_difference": 0.0362, "mean_absolute_difference_as_percent_of_the_mean_size": 18.8, "mean_absolute_difference_in_changes_between_members_as_percent_of_their_mean_size": 27.8}, "ωB97M-V against r²SCAN+rVV10": {"on_each_member's_sign": {"agree": 1, "disagree": 0, "too_close_to_tell": 1}, "on_each_pair's_order": {"agree": 1, "disagree": 0}, "mean_difference": 0.015, "mean_absolute_difference_as_percent_of_the_mean_size": 20.0, "mean_absolute_difference_in_changes_between_members_as_percent_of_their_mean_size": 20.0}, "RPBE against r²SCAN+rVV10": {"on_each_member's_sign": {"agree": 7, "disagree": 0, "too_close_to_tell": 1}, "on_each_pair's_order": {"agree": 24, "disagree": 2, "too_close_to_tell": 2}, "mean_difference": -0.0125, "mean_absolute_difference_as_percent_of_the_mean_size": 30.3, "mean_absolute_difference_in_changes_between_members_as_percent_of_their_mean_size": 46.9}}}, {"quantity": "the segregation energy from a deep layer to the lowest site in the second outermost layer of the atoms that it replaces, with any cover left in place, in eV", "methods_and_checks": ["Plane-wave PAW DFT on slabs in the DFT code, with no zero-point terms. The structures were relaxed with r²SCAN+rVV10, and any other method is a single point on those. This sort of step missed our check against measurements. Against 6 measured segregation enthalpies on Si(001) and Ge(001), r²SCAN+rVV10 was off by 0.29 eV on average (53% of their mean size), and too low in 4. On the same structures the error was 0.30 eV (53%) in HSE06-D3(BJ), 0.26 eV (47%) in rev-vdW-DF2, 0.28 eV (51%) in RPBE. Of 9 differences over 0.3 eV between those cases, r²SCAN+rVV10 had the right sign in 8, and was off by 0.39 eV (72%) on average. The references are all one laboratory's, from growth that may not have reached equilibrium, and no compound was checked. RPBE has no dispersion term, so can put a state that dispersion binds, as it does a large adsorbed molecule, far too high. The methods' agreement is therefore also counted without it. "], "members": [{"member": "Al", "r²SCAN+rVV10": -0.02, "HSE06-D3(BJ)": -0.01, "rev-vdW-DF2": 0.0, "RPBE": 0.0, "ωB97M-V": -0.02}, {"member": "B", "r²SCAN+rVV10": -0.47, "HSE06-D3(BJ)": -0.5, "rev-vdW-DF2": -0.44, "RPBE": -0.46, "ωB97M-V": -0.49}, {"member": "Be", "note": "Its own record lists a doubt.", "r²SCAN+rVV10": -0.11, "HSE06-D3(BJ)": -0.15, "rev-vdW-DF2": -0.14, "RPBE": -0.18}, {"member": "Cd", "note": "Its own record lists a doubt. On a finer k-mesh, r²SCAN+rVV10 gives -0.4 eV.", "r²SCAN+rVV10": -0.42, "HSE06-D3(BJ)": -0.44, "rev-vdW-DF2": -0.4, "RPBE": -0.44}, {"member": "Ge", "r²SCAN+rVV10": -0.12, "HSE06-D3(BJ)": -0.1, "rev-vdW-DF2": -0.13, "RPBE": -0.16}, {"member": "Mg", "note": "Its own record lists a doubt.", "r²SCAN+rVV10": -0.4, "HSE06-D3(BJ)": -0.42, "rev-vdW-DF2": -0.38, "RPBE": -0.42}, {"member": "Si", "note": "The program warned of one of its states in HSE06-D3(BJ).", "r²SCAN+rVV10": -0.37, "HSE06-D3(BJ)": -0.39, "rev-vdW-DF2": -0.36, "RPBE": -0.4}, {"member": "Zn", "note": "Its own record lists a doubt.", "r²SCAN+rVV10": -0.16, "HSE06-D3(BJ)": -0.2, "rev-vdW-DF2": -0.17, "RPBE": -0.21}], "agreement": {"margin": 0.03, "all methods but RPBE": {"on_each_member's_sign": {"agree": 7, "disagree": 0, "too_close_to_tell": 1}, "on_each_pair's_order": {"agree": 24, "disagree": 0, "too_close_to_tell": 4}}, "all methods": {"on_each_member's_sign": {"agree": 7, "disagree": 0, "too_close_to_tell": 1}, "on_each_pair's_order": {"agree": 23, "disagree": 0, "too_close_to_tell": 5}}, "HSE06-D3(BJ) against r²SCAN+rVV10": {"on_each_member's_sign": {"agree": 7, "disagree": 0, "too_close_to_tell": 1}, "on_each_pair's_order": {"agree": 25, "disagree": 0, "too_close_to_tell": 3}, "mean_difference": -0.0175, "mean_absolute_difference_as_percent_of_the_mean_size": 9.7, "mean_absolute_difference_in_changes_between_members_as_percent_of_their_mean_size": 12.2}, "rev-vdW-DF2 against r²SCAN+rVV10": {"on_each_member's_sign": {"agree": 7, "disagree": 0, "too_close_to_tell": 1}, "on_each_pair's_order": {"agree": 24, "disagree": 0, "too_close_to_tell": 4}, "mean_difference": 0.00625, "mean_absolute_difference_as_percent_of_the_mean_size": 7.2, "mean_absolute_difference_in_changes_between_members_as_percent_of_their_mean_size": 11.7}, "ωB97M-V against r²SCAN+rVV10": {"on_each_member's_sign": {"agree": 1, "disagree": 0, "too_close_to_tell": 1}, "on_each_pair's_order": {"agree": 1, "disagree": 0}, "mean_difference": -0.01, "mean_absolute_difference_as_percent_of_the_mean_size": 4.1, "mean_absolute_difference_in_changes_between_members_as_percent_of_their_mean_size": 4.4}, "RPBE against r²SCAN+rVV10": {"on_each_member's_sign": {"agree": 7, "disagree": 0, "too_close_to_tell": 1}, "on_each_pair's_order": {"agree": 23, "disagree": 0, "too_close_to_tell": 5}, "mean_difference": -0.025, "mean_absolute_difference_as_percent_of_the_mean_size": 12.6, "mean_absolute_difference_in_changes_between_members_as_percent_of_their_mean_size": 17.4}}}]}